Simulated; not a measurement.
{"formula": "Ti3SBr7", "space_group": "P3m1", "property": "refractive index and optical absorption", "method": {"name": "r²SCAN+U+rVV10 by independent particles, moved to HSE06's gap, without excitons, local fields, phonons or spin–orbit coupling", "program": "dft", "known_error": "We have no test on magnets, and in our tests on 54 other crystals with direct gaps over 1.2 eV, it missed the refractive index measured below the gap by 3% on average."}, "notes": ["In a magnet one shift for all transitions is crude, and those within an ion's own shell, which colour many such crystals, are missing. Local fields would lower the index and the absorption most for light polarised perpendicular to its layers. In our tests on four layered semiconductors, that index less the one within the layers was 0.2 to 0.6 too high, so a large birefringence may be half the real one, and a small one many times too small or of the wrong sign.", "HSE06 can hold up moments and open a false gap in a compound that is really a metal, as many with one d electron or a mixed valence are.", "The onsets share the error of HSE06's gap. In our tests on 44 magnetic insulators of 3d metals, HSE06 missed the measured gap, mostly an edge of absorption, by 0.7 eV on average, and was usually too wide.", "The remaining notes are on the crystal's structure and ground state.", "In our tests on five chlorides and bromides, the gap in r²SCAN with a U was up to 1.5 eV too narrow.", "r²SCAN+U+rVV10 can choose the wrong magnetic order, or give one to a crystal that really has none.", "A U can give moments to a compound with one d electron that really has none, as it does the metal SrVO₃, and VO₂, whose ions really pair."], "structure": {"cell": {"a": 7.426, "c": 6.135}, "sites": [["Ti", "3d", 0.1591, 0.8409, 0], ["S", "1a", 0, 0, 0.209], ["Br", "1b", "1/3", "2/3", 0.7489], ["Br", "3d", 0.4969, 0.5031, 0.2322], ["Br", "3d", 0.8367, 0.1633, 0.7461]], "relaxed_in": "r²SCAN+U+rVV10 (U = 1.4 eV on Ti)", "starting_structure": "a calculated one, made by putting other elements into a structure from the Materials Project or the Crystallography Open Database and relaxing it with the learned potential PET-OMat"}, "values": {"refractive_index_at_long_wavelengths": 2.19, "electronic_permittivity": 4.81, "refractive_index_at_589_nm": 2.38, "refractive_index_at_589_nm_by_polarisation": {"across c": 2.47, "along c": 2.2}, "birefringence_at_long_wavelengths": 0.148, "birefringence_at_589_nm": 0.275, "abbe_number": null, "onset_of_direct_absorption_at_1_per_μm_eV": 2.26, "onset_above_band_gap_eV": 0.26, "onset_of_direct_absorption_at_10_per_μm_eV": 2.44, "direct_absorption_at_589_nm_per_μm": 0, "efficiency_of_an_ideal_solar_cell_0.5_μm_thick_by_direct_absorption_percent": 14.1}, "ground_state": {"method": "r²SCAN+U+rVV10", "program": "dft", "energy_above_hull_meV_per_atom": 15, "magnetic_order": "ferromagnetic", "kind_of_order_is_decided_in_this_method": false}, "notes_on_the_results": {"notes": ["Every transition is moved up by 0.78 eV, which makes the least direct gap 2.15 eV, as in HSE06. The band gap in HSE06 is 2.00 eV, and without phonons nothing is absorbed between the two.", "The transition across r²SCAN+U+rVV10's least direct gap, at A, is forbidden or nearly so: its Kane energy 2|p|²/m is under 0.01 eV. The first transition at that point whose mean Kane energy is 1 eV or more lies 1.92 eV higher.", "Some polarisation reaches 1 per μm at 2.24 eV, and at 3.19 eV all of them do, a spread of 0.95 eV. By axis, it is first reached at 2.24 eV across c and 3.19 eV along c. In between, the strongest absorption falls back to 1.1 per μm, at 2.35 eV.", "Up to 9 eV, the mean ε₂, smoothed by 0.1 eV, has peaks of 1.1 at 2.5 eV, 4.9 at 4.7 eV and 4.8 at 5.6 eV.", "The mean index rises by 0.0203 from 656 to 486 nm, for an Abbe number of 68.3, which doesn't count, since the crystal absorbs at or near those wavelengths.", "Sunlight (AM1.5G) offers 14.6 mA/cm² above the band gap of 2.00 eV, of which a film 500 nm thick on a mirror, with no reflection at its front, absorbs 9.1 by direct transitions. With only the radiative loss of a perfect absorber with that gap, a film's efficiency would be 14.1%."]}, "run_times": {"this_property": ["HSE06 single point with band energies (11 atoms, 36 k-points, bands at 6 k-points, spin-polarised): 95 s on 16 vCPUs (AMD EPYC).", "r²SCAN+U+rVV10 single point with independent-particle optics (11 atoms, 150 k-points, 115 bands, k·p interpolation between the k-points, spin-polarised): 2.3 min on 16 vCPUs (Intel Xeon).", "r²SCAN+U+rVV10 single point with independent-particle optics (11 atoms, 150 k-points, 1 k-point for the optics, 33 empty bands, spin-polarised): 1.7 min on 16 vCPUs (Intel Xeon).", "Together these used 89 vCPU-minutes."]}}